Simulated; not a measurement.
{"formula": "BaCa2Ge4", "space_group": "Immm", "property": "orbital make-up of the electronic states", "method": {"name": "r²SCAN, with Löwdin's projections of the states", "program": "our DFT code", "known_error": "In our tests on 61 crystals, our DFT code and VASP agreed within 0.05 eV on a centre and 1 point on a share nine times in ten, but another choice of orbitals often changes a share by 10 to 60% of itself, and typically moves a centre by 0.1 eV, or by 0.3 for an early metal's d and 0.7 for a metal's p."}, "notes": ["Our DFT code projects the states on free atoms' orbitals, made orthogonal by Löwdin's method, and our own script averages over energy, so counts and shares are approximate.", "A shell's centre is the mean energy of the middle 80% of its filled states, over all its element's atoms, and its marks are the means around their 10% and 90% points. Its count includes its share of the bonds, so a formally empty shell has one too.", "Energies are from the Fermi level, and states are counted down to −17 eV. A shell may have gaps between its marks, so its centre is a mean and needn't be a level. Weight in a distant band can pull a mark far out, and the centre too.", "Densities of states are of both spins, and are converged to about 5%, except beside narrow peaks and in dips. Those at the Fermi level are averaged over about 0.1 eV, so beside a steep edge they take in its tail.", "The rest of the states lies in shells that aren't named, such as most elements' outer s, or in no orbital, as between the atoms. Most metals' empty p shells aren't projected on, so their neighbours' counts and shares take in part of that weight.", "The empty d shells of Ba and Ca are projected on for the shares, and not for the counts.", "The d shells of Ba and Ca are wide enough to take in part of the neighbours' states, so their weight at the Fermi level can be too high.", "These states are calculated without spin–orbit coupling, which would split Ba 5p."], "values": {"filled_shells": {"Ba 5p": {"electrons_per_atom": 6.0, "centre_eV": -13.77, "lower_mark_eV": -14.0, "upper_mark_eV": -12.7}, "Ge 4s": {"electrons_per_atom": 1.5, "centre_eV": -8.54, "lower_mark_eV": -10.7, "upper_mark_eV": -4.2}, "Ge 4p": {"electrons_per_atom": 3.4, "centre_eV": -2.66, "lower_mark_eV": -7.1, "upper_mark_eV": -0.8}}, "states_at_the_fermi_level_per_eV_per_atom": 0.38, "mean_states_per_eV_per_atom_in_ranges_from_the_fermi_level": {"−1.5 to 0 eV": 0.37, "−0.3 to 0 eV": 0.38, "0 to 0.3 eV": 0.36, "0 to 1.5 eV": 0.43}, "shares_at_the_fermi_level_percent": {"Ge 4p": 50, "Ca 3d": 26, "Ba 5d": 10, "Ge 4s": 8, "the rest": 6}, "states_at_the_fermi_level_per_eV_per_atom_of_its_element": {"Ba 5d": 0.26, "Ca 3d": 0.34, "Ge 4s": 0.054, "Ge 4p": 0.34}}, "structure": {"cell": {"a": 4.118, "b": 4.748, "c": 18.721}, "sites": [["Ba", "2a", 0, 0, 0], ["Ca", "4j", 0.5, 0, 0.1828], ["Ge", "4i", 0, 0, 0.4253], ["Ge", "4j", 0.5, 0, 0.3451]], "relaxed_in": "r²SCAN", "starting_structure": "a calculated one from the Alexandria database"}, "ground_state": {"method": "r²SCAN", "program": "our DFT code", "energy_above_hull_meV_per_atom": 41, "magnetic_order": "none"}, "notes_on_the_results": {"notes": ["Within 1.5 eV of the Fermi level the density of states, per eV and atom and averaged over about 0.1 eV, is highest (0.58) at +0.70 eV. Within 1.5 eV of the Fermi level it is lowest (0.27) at +1.35 eV."]}, "run_times": {"this_property": ["Our DFT code, r²SCAN single point with density of states, 2 runs (7 atoms, 9×9×9 k-mesh, 16×16×16 k-mesh for the density of states): 34 to 37 s each on 16 vCPUs (AMD EPYC).", "Of these, the runs added for the analysis of the shells (methods run: r²SCAN) used 9.1 vCPU-minutes.", "Of these, the runs added for the analysis of the Fermi level (methods run: r²SCAN) used 9.9 vCPU-minutes.", "A calculation may also rest on runs that weren't added for it."]}}